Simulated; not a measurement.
{"formula": "Na3Sm2TmS6", "space_group": "C2/m", "property": "effective masses", "method": {"name": "r²SCAN without spin–orbit coupling or phonons, as the bare bands' conductivity masses, averaged over each edge's carriers at 300 K", "program": "Our DFT code and BoltzTraP2 26.3.1", "known_error": "We have no test with 4f electrons in the core, and in our tests against HSE06 with spin–orbit coupling, r²SCAN's mean masses were 8% off for the electrons of 12 semiconductors and 13% off for the holes of nine, which were mostly too light."}, "notes": ["A carrier's mass is the harmonic mean over directions.", "The distance to the next band is the least at one k-point, among the states within 0.1 eV of the edge.", "Real 4f levels, which are left out, can lie within the gap, and then take the place of a band edge.", "Coordinates of k are in the reciprocal axes of the conventional cell.", "The remaining notes are on the crystal's structure and ground state.", "Sm and Tm are calculated as trivalent, with their 4f electrons held in the core, so those moments and levels are left out. Their PAW files are pslibrary's, regenerated with an added f projector that was set by agreement with VASP.", "Sm's empty 4f level may really lie below the conduction band, and narrow the gap. Tm's empty 4f level may really lie below the conduction band, and narrow the gap.", "The gap in r²SCAN is usually too narrow, unless a real 4f level lies inside it."], "caution": "Some of these results are doubtful; see the notes after them.", "values": {"electron_mass_mₑ": 0.56, "electron_masses_by_direction_mₑ": {"along a": 0.5, "along b": 0.5, "normal to the ab plane": 0.72}, "electron_density_of_states_mass_mₑ": 1.4, "effective_density_of_conduction_states_at_300_K_per_cm3": 4.1e+19, "conduction_bottom_at": "zone-boundary point k = (0.5, 0.5, −0.5)", "distance_to_the_next_conduction_band_eV": 0.39, "hole_mass_mₑ": 1.2, "hole_masses_by_direction_mₑ": {"along b": 1.1, "along a": 1.1, "normal to the ab plane": 1.7}, "hole_density_of_states_mass_mₑ": 2.5, "effective_density_of_valence_states_at_300_K_per_cm3": 9.6e+19, "valence_top_at": "Γ", "distance_to_the_next_valence_band_eV": 0.0}, "structure": {"cell": {"a": 6.951, "b": 12.044, "c": 7.02, "beta": 109.29}, "sites": [["Na", "2a", 0, 0, 0], ["Na", "4g", 0, 0.3334, 0], ["Sm", "4h", 0, 0.1665, 0.5], ["Tm", "2d", 0, 0.5, 0.5], ["S", "4i", 0.2521, 0, 0.7294], ["S", "8j", 0.239, 0.3377, 0.7304]], "relaxed_in": "r²SCAN", "starting_structure": "a calculated one from the Alexandria database"}, "ground_state": {"method": "r²SCAN", "program": "our DFT code", "energy_above_hull_meV_per_atom": 4, "magnetic_order_without_4f_moments": "none"}, "notes_on_the_results": {"notes": ["Two bands meet at the valence top, to within 5 meV.", "HSE06 puts the conduction bottom at zone-boundary point k = (0, 1, 0), so the electrons' masses may differ from these."]}, "run_times": {"this_property": ["Our DFT code, r²SCAN single point with band energies, 6 runs (12 atoms, 36 k-points): from 9 s (bands at 64 k-points) to 26 s (bands at 320 k-points) on 16 vCPUs (Intel Xeon), summing to 89 s.", "BoltzTraP2, band interpolation and Boltzmann transport (12 atoms, 5 bands, 704 irreducible k-points): 25 s on 4 vCPUs (AMD EPYC).", "Together these used 25 vCPU-minutes."]}}